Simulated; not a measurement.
{"series": "Responses to fields and strains: ZrO2 with 4 X on cation sites, 2 Ti on cation sites and 2 anion vacancies, in a cell of 32 formula units, stress-free", "what_changes": "the element X", "about": "These values are gathered from the members' own records, and the series may have further members that aren't given here. A pair of members is compared in the methods that have both. The methods disagree on it if two put it in opposite orders, each by more than any stated margin, and it's otherwise too close to tell if one is within that margin. Signs are counted likewise. A percentage is null where the mean size is within the margin. Agreement between methods doesn't show that they're right.", "quantities": [{"quantity": "the polar phase's mean static permittivity", "methods_and_checks": ["DFT, for one domain at 0 K, from structures that the learned potential PET-MAD proposed. Each functional has its own relaxations. Against measurements, the static permittivity of stress-free cells in r²SCAN+rVV10 had errors of −31 to +145% (8 values) in HfO2 and its alloys and −11 to +27% (6 values) in ZrO2 and its alloys."], "members": [{"member": "Al", "note": "In HSE06 the polar cell lies 26% of the way from the pure phase to the monoclinic phase, so its piezoelectric constants can be far from an undistorted one's.", "r²SCAN+rVV10": 24.8, "r²SCAN": 25.5, "PBEsol": 26.6, "LDA": 25.8, "HSE06": 25.3}, {"member": "Y", "note": "In every method the polar cell lies 25 to 27% of the way from the pure phase to the antipolar phase, so its piezoelectric constants can be far from an undistorted one's.", "r²SCAN+rVV10": 27.3, "r²SCAN": 27.8, "PBEsol": 28.6, "LDA": 27.9, "HSE06": 26.7}, {"member": "La", "note": "In every method the polar cell lies 41 to 42% of the way from the pure phase to the tetragonal phase, so its piezoelectric constants can be far from an undistorted one's. The polar phase's ions don't respond linearly to fields of ±1 MV/cm in r²SCAN+rVV10, so its linear values may hold only for much smaller ones.", "r²SCAN+rVV10": 37.5, "r²SCAN": 38.7, "HSE06": 37.7}, {"member": "Gd", "note": "In every method the polar cell lies 26 to 27% of the way from the pure phase to the antipolar phase, so its piezoelectric constants can be far from an undistorted one's.", "r²SCAN+rVV10": 27.0, "r²SCAN": 27.8, "PBEsol": 28.5, "LDA": 27.4, "HSE06": 26.8}], "agreement": {"margin": 0.4, "all methods": {"on_each_member's_sign": {"agree": 4, "disagree": 0}, "on_each_pair's_order": {"agree": 5, "disagree": 0, "too_close_to_tell": 1}}, "r²SCAN against r²SCAN+rVV10": {"on_each_member's_sign": {"agree": 4, "disagree": 0}, "on_each_pair's_order": {"agree": 5, "disagree": 0, "too_close_to_tell": 1}, "mean_difference": 0.8, "mean_absolute_difference_as_percent_of_the_mean_size": 2.7, "mean_absolute_difference_in_changes_between_members_as_percent_of_their_mean_size": 5.7}, "HSE06 against r²SCAN+rVV10": {"on_each_member's_sign": {"agree": 4, "disagree": 0}, "on_each_pair's_order": {"agree": 5, "disagree": 0, "too_close_to_tell": 1}, "mean_difference": -0.025, "mean_absolute_difference_as_percent_of_the_mean_size": 1.3, "mean_absolute_difference_in_changes_between_members_as_percent_of_their_mean_size": 9.6}, "PBEsol against r²SCAN+rVV10": {"on_each_member's_sign": {"agree": 3, "disagree": 0}, "on_each_pair's_order": {"agree": 2, "disagree": 0, "too_close_to_tell": 1}, "mean_difference": 1.53, "mean_absolute_difference_as_percent_of_the_mean_size": 5.8, "mean_absolute_difference_in_changes_between_members_as_percent_of_their_mean_size": 20.0}, "LDA against r²SCAN+rVV10": {"on_each_member's_sign": {"agree": 3, "disagree": 0}, "on_each_pair's_order": {"agree": 2, "disagree": 0, "too_close_to_tell": 1}, "mean_difference": 0.667, "mean_absolute_difference_as_percent_of_the_mean_size": 2.5, "mean_absolute_difference_in_changes_between_members_as_percent_of_their_mean_size": 24.0}}}, {"quantity": "the polar phase's e33, in C/m²", "methods_and_checks": ["DFT, for one domain at 0 K, from structures that the learned potential PET-MAD proposed. Each functional has its own relaxations. Signs are for an axis along the polarisation, as counted from the fluorite structure. This quantity wasn't checked against measurements in HfO2 or ZrO2."], "members": [{"member": "Al", "note": "In HSE06 the polar cell lies 26% of the way from the pure phase to the monoclinic phase, so its piezoelectric constants can be far from an undistorted one's.", "r²SCAN": -1.81, "PBEsol": -1.89, "LDA": -2.08, "HSE06": -2.0}, {"member": "Y", "note": "In every method the polar cell lies 25 to 27% of the way from the pure phase to the antipolar phase, so its piezoelectric constants can be far from an undistorted one's.", "r²SCAN": -0.5, "PBEsol": -0.54, "LDA": -0.53, "HSE06": -0.46}, {"member": "La", "note": "In every method the polar cell lies 41 to 42% of the way from the pure phase to the tetragonal phase, so its piezoelectric constants can be far from an undistorted one's. The polar phase's ions don't respond linearly to fields of ±1 MV/cm in r²SCAN+rVV10, so its linear values may hold only for much smaller ones.", "r²SCAN": 0.0, "HSE06": 0.19}, {"member": "Gd", "note": "In every method the polar cell lies 26 to 27% of the way from the pure phase to the antipolar phase, so its piezoelectric constants can be far from an undistorted one's.", "r²SCAN": -0.57, "PBEsol": -0.61, "LDA": -0.65, "HSE06": -0.54}]}, {"quantity": "the polar phase's d33 with its plane clamped, in pm/V", "methods_and_checks": ["DFT, for one domain at 0 K, from structures that the learned potential PET-MAD proposed. Each functional has its own relaxations. Signs are for an axis along the polarisation, as counted from the fluorite structure. This quantity wasn't checked against measurements in HfO2 or ZrO2."], "members": [{"member": "Al", "note": "In HSE06 the polar cell lies 26% of the way from the pure phase to the monoclinic phase, so its piezoelectric constants can be far from an undistorted one's. The polar phase's softest strain has a modulus of 44 GPa in r²SCAN+rVV10, 35 GPa in r²SCAN, 40 GPa in PBEsol, 52 GPa in LDA and 1 GPa in HSE06, so the constants d that involve it are uncertain.", "r²SCAN": -6.06, "PBEsol": -6.39, "LDA": -6.43, "HSE06": -9.07}, {"member": "Y", "note": "In every method the polar cell lies 25 to 27% of the way from the pure phase to the antipolar phase, so its piezoelectric constants can be far from an undistorted one's.", "r²SCAN": -1.33, "PBEsol": -1.47, "LDA": -1.38, "HSE06": -1.18}, {"member": "La", "note": "In every method the polar cell lies 41 to 42% of the way from the pure phase to the tetragonal phase, so its piezoelectric constants can be far from an undistorted one's. The polar phase's ions don't respond linearly to fields of ±1 MV/cm in r²SCAN+rVV10, so its linear values may hold only for much smaller ones.", "r²SCAN": 2.12, "HSE06": 4.75}, {"member": "Gd", "note": "In every method the polar cell lies 26 to 27% of the way from the pure phase to the antipolar phase, so its piezoelectric constants can be far from an undistorted one's.", "r²SCAN": -1.54, "PBEsol": -1.7, "LDA": -1.74, "HSE06": -1.41}]}, {"quantity": "the tetragonal phase's mean static permittivity", "methods_and_checks": ["DFT, for one domain at 0 K, from structures that the learned potential PET-MAD proposed. Each functional has its own relaxations. Against measurements, the static permittivity of stress-free cells in r²SCAN+rVV10 had errors of −31 to +145% (8 values) in HfO2 and its alloys and −11 to +27% (6 values) in ZrO2 and its alloys."], "members": [{"member": "Al", "note": "In r²SCAN+rVV10, r²SCAN, PBEsol and HSE06 the tetragonal cell has distorted with the cell's own period, and only 62 to 77% of the Hf and Zr that could have eight bonds keep them. That can halve its permittivity.", "r²SCAN+rVV10": 32.3, "r²SCAN": 30.1, "PBEsol": 41.2, "LDA": 33.4, "HSE06": 28.5}, {"member": "Y", "note": "In r²SCAN+rVV10, r²SCAN, PBEsol and HSE06 the tetragonal cell has distorted with the cell's own period, and only 72 to 77% of the Hf and Zr that could have eight bonds keep them. That can halve its permittivity. In r²SCAN+rVV10 the tetragonal cell would deform if it were wholly free, so its permittivity is only that of a held cell. The other methods weren't tested for that.", "PBEsol": 35.9, "LDA": 31.7, "HSE06": 35.0}, {"member": "La", "note": "In every method the tetragonal cell has distorted with the cell's own period, and only 41 to 51% of the Hf and Zr that could have eight bonds keep them. That can halve its permittivity.", "r²SCAN+rVV10": 35.4, "r²SCAN": 36.4, "PBEsol": 36.7, "LDA": 33.8, "HSE06": 35.4}, {"member": "Gd", "note": "In r²SCAN+rVV10, r²SCAN, PBEsol and HSE06 the tetragonal cell has distorted with the cell's own period, and only 36 to 72% of the Hf and Zr that could have eight bonds keep them. That can halve its permittivity. In r²SCAN+rVV10 the tetragonal cell would deform if it were wholly free, so its permittivity is only that of a held cell. The other methods weren't tested for that.", "PBEsol": 35.8, "LDA": 32.4, "HSE06": 32.0}]}, {"quantity": "the monoclinic phase's mean static permittivity", "methods_and_checks": ["DFT, for one domain at 0 K, from structures that the learned potential PET-MAD proposed. Each functional has its own relaxations. Against measurements, the static permittivity of stress-free cells in r²SCAN+rVV10 had errors of −31 to +145% (8 values) in HfO2 and its alloys and −11 to +27% (6 values) in ZrO2 and its alloys."], "members": [{"member": "Al", "r²SCAN+rVV10": 20.2, "r²SCAN": 20.5, "PBEsol": 20.2, "LDA": 19.2, "HSE06": 19.9}, {"member": "Y", "r²SCAN+rVV10": 20.5, "r²SCAN": 21.5, "PBEsol": 21.2, "LDA": 19.7, "HSE06": 20.4}, {"member": "La", "r²SCAN+rVV10": 23.1, "r²SCAN": 23.7, "PBEsol": 24.1, "LDA": 22.7, "HSE06": 22.8}, {"member": "Gd", "r²SCAN+rVV10": 21.3, "r²SCAN": 22.8, "PBEsol": 21.9, "LDA": 20.2, "HSE06": 20.4}], "agreement": {"margin": 0.2, "all methods": {"on_each_member's_sign": {"agree": 4, "disagree": 0}, "on_each_pair's_order": {"agree": 5, "disagree": 0, "too_close_to_tell": 1}}, "r²SCAN against r²SCAN+rVV10": {"on_each_member's_sign": {"agree": 4, "disagree": 0}, "on_each_pair's_order": {"agree": 6, "disagree": 0}, "mean_difference": 0.85, "mean_absolute_difference_as_percent_of_the_mean_size": 4.0, "mean_absolute_difference_in_changes_between_members_as_percent_of_their_mean_size": 42.1}, "PBEsol against r²SCAN+rVV10": {"on_each_member's_sign": {"agree": 4, "disagree": 0}, "on_each_pair's_order": {"agree": 6, "disagree": 0}, "mean_difference": 0.575, "mean_absolute_difference_as_percent_of_the_mean_size": 2.7, "mean_absolute_difference_in_changes_between_members_as_percent_of_their_mean_size": 32.6}, "LDA against r²SCAN+rVV10": {"on_each_member's_sign": {"agree": 4, "disagree": 0}, "on_each_pair's_order": {"agree": 6, "disagree": 0}, "mean_difference": -0.825, "mean_absolute_difference_as_percent_of_the_mean_size": 3.9, "mean_absolute_difference_in_changes_between_members_as_percent_of_their_mean_size": 24.2}, "HSE06 against r²SCAN+rVV10": {"on_each_member's_sign": {"agree": 4, "disagree": 0}, "on_each_pair's_order": {"agree": 5, "disagree": 0, "too_close_to_tell": 1}, "mean_difference": -0.4, "mean_absolute_difference_as_percent_of_the_mean_size": 1.9, "mean_absolute_difference_in_changes_between_members_as_percent_of_their_mean_size": 25.3}}}]}